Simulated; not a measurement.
{"formula": "La2FeCuN", "space_group": "P4/mmm", "property": "magnetocrystalline anisotropy and orbital moments", "method": {"name": "r²SCAN with spin–orbit coupling, in the projected form, by second variation, summed by tetrahedra", "program": "dft", "known_error": "On 20 ferromagnetic metals in our tests, given their measured structures and orders, it had the measured easy direction for 16 and the anisotropy constant within a factor of two for 10, but another order can reverse its sign. r²SCAN has no unique form for spins that can tilt. On 60 random magnets with small cells, in the DFT code but with smearing, older PAW data and coarser k-meshes, the spin–orbit part in its multicollinear form, which we trust less, differed from the projected form's by a median of 21%, and had the other sign for 6. In the projected form, second variation came within 10% of self-consistent runs for 56 of the 58 of those that had both."}, "notes": ["In the calculated order, spins are opposed in all of the Fe–Fe pairs at 3.66 Å and in none at 5.25 Å. The real crystal's pattern can be another.", "The anisotropy is for 0 K, and includes the dipolar energy. We haven't tested the orbital moments against measurements.", "The remaining notes are on the crystal's structure and ground state.", "r²SCAN can give a metal moments that are too large, or that the real one lacks, and can choose the wrong order.", "r²SCAN puts the magnetic metals Cr, Fe and Co too low in energy beside many of their compounds, so this crystal's energy above the hull may be too high."], "structure": {"cell": {"a": 5.254, "c": 3.655}, "sites": [["La", "2e", 0, 0.5, 0.5], ["Fe", "1a", 0, 0, 0], ["Cu", "1c", 0.5, 0.5, 0], ["N", "1b", 0, 0, 0.5]], "relaxed_in": "r²SCAN", "starting_structure": "a calculated one from the Alexandria database"}, "values": {"anisotropy_constant_MJ_per_m3": -0.18, "anisotropy_energy_meV_per_magnetic_atom": -0.12, "easy_plane_at_right_angles_to": "c", "direction_is_clear_of_the_k_point_error": true, "orbital_moments_μB": {"spins along c": {"Fe": 0.058}, "spins along a": {"Fe": 0.036}}}, "ground_state": {"method": "r²SCAN", "program": "dft", "energy_above_hull_meV_per_atom": 99, "magnetic_order": "antiferromagnetic"}, "notes_on_the_results": {"notes": ["Spin–orbit coupling is added to the collinear state by second variation. In r²SCAN the spin moments within atomic spheres are Fe ±2.13, Cu ±0.05 μB.", "The spins lie in the plane at right angles to c. Along c they cost 0.116 meV per magnetic atom more, so K = −0.184 MJ/m³, to within about 0.012 from the k-points and how they are summed.", "In meV per magnetic atom, the energy along a less that along c is made of −0.111 from spin–orbit coupling in second variation with smearing, +0.006 from removing the smearing and −0.011 from the dipolar fields between the atoms (without a sample's shape). Half the change in each element's spin–orbit energy is La −0.218, Fe +0.078, Cu +0.031, N −0.008. That splits what two elements cause together equally between them, and would add up to the first part if second order were exact.", "Orbital moments are means over a site's atoms, projected on orthogonalised (Löwdin) atomic orbitals, in second variation, and positive where parallel to the atom's spin.", "The dipolar part is summed over the spin density of the run without spin–orbit coupling. It leaves out each atom's field on itself, taking an atom to be all the points that lie nearest to it. With touching spheres as the atoms, it would be −0.019 meV per magnetic atom, in place of −0.011.", "In its projected form, r²SCAN sees the spin density only along the direction that is being tested, so a tilt of the spins away from that direction has no exchange field.", "The finest k-mesh has 1,960 points. The directions' energies are summed on it by tetrahedra, which have no smearing but converge more slowly with the k-mesh. The density, the spin and orbital moments and the elements' shares have a Gaussian smearing of 0.1 eV. The PAW data and the cutoff, of 561 eV, are the defaults of the DFT code."]}, "run_times": {"this_property": ["r²SCAN single point (10 atoms, 245 k-points, spin-polarised): 26 s on 4 vCPUs (Intel Xeon).", "NumPy and SciPy, dipolar sum over the spin density: 4 s on 4 vCPUs (Intel Xeon).", "r²SCAN single point with force-theorem magnetic anisotropy, continued from the converged state (10 atoms, 245 k-points, 1,960-point k-mesh for the non-self-consistent bands, spin-polarised): 4.7 min on 4 vCPUs (Intel Xeon).", "Together these used 21 vCPU-minutes."]}}